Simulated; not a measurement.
{"material": "amorphous Sb₅₃Se₄₇", "family": "infrared chalcogenide glasses", "design": {"base": "Sb", "second": "Se", "second_percent": 47, "third": null, "third_percent": 0, "fourth": null, "fourth_percent": 0}, "nominal_atomic_percent": {"Sb": 53.0, "Se": 47.0}, "method": "One cell of this glass, which learned potentials quenched from the melt and DFT then relaxed. One cell's values scatter about the glass's. The melts were cooled under a load, which was chosen to bring six trial glasses near their measured densities. So fast a quench leaves more disorder than a real glass has, and the composition may really crystallise or unmix. VASP then calculated the cells in r²SCAN+rVV10 at one k-point, without spin. A learned potential proposes how the ions follow a strain or a field, and directions in which it slides are pinned. That can leave one cell's modulus a fifth too high. The moduli are Voigt's averages, an upper bound. Neighbours are counted within 0.4 Å of the sum of their covalent radii but not across four-membered rings, and their means are over the atoms. The mean bond length averages each kind of bond's median. The formation energy is from the elements' crystals and molecules, with no correction. The electrons' responses are plain r²SCAN's. The spectrum is of independent electrons on a finer mesh, with the empty bands raised by HSE06's shift. Tauc's line is fitted where α is 100,000 to 400,000 per cm. The index is at 1550 nm, from that spectrum alone. The index leaves out the defects' absorption, below the Tauc gap or under 0.25 eV in r²SCAN. A nearly gapless cell's index can be a fifth from the others'.", "check_against_measurements": {"summary": "Against measurements on chalcogenide films and glasses, this method's mean error, and its root-mean-square error in a change, were: density 3% low and 4% (32 cases, and 1 with no value); Young's modulus 14% low and 20% (32 cases); index 7% high and 11% (18 cases); dielectric constant κ 4% high and 24% (8 cases, and 2 with no value); Tauc gap 22% low and 29% (27 cases). Over amorphous materials of all sorts, they were 1% high and 2% for 50 bond lengths, and 1% high and 13% for 53 coordination numbers. Between like materials the Tauc gap did no better than predicting no change. There were too few cases to judge dielectric constant κ. No formation energy or thermal conductivity was compared.", "properties": {"density": {"bar": "met", "least_change_taken_as_resolved": "10%"}, "Young's modulus": {"bar": "missed, with an error in a change of 20%, against a bar of 13% and 44% for predicting no change", "least_change_taken_as_resolved": "22%"}, "refractive index": {"bar": "missed, with an error in a change of 11%, against a bar of 3.5% and 22% for predicting no change", "least_change_taken_as_resolved": "13%"}, "mean bond length": {"bar": "missed, with an error in a change of 2.7% among films, against a bar of 2% and 22% for predicting no change", "least_change_taken_as_resolved": "4%"}, "mean coordination number": {"bar": "missed, with an error in a change of 13% (15% among films), against a bar of 10% and 69% for predicting no change", "least_change_taken_as_resolved": "17%"}}, "failed": {"Tauc gap, between like materials": "an error in a change of 29%, against a bar of 9% and 24% for predicting no change"}}, "atoms_in_the_cell": {"Sb": 54, "Se": 48}, "density_g_per_cm3": 5.664, "youngs_modulus_gpa": 25.287, "mean_coordination": 2.745, "mean_bond_length_angstrom": 2.737, "formation_energy_ev_per_atom": -0.119, "refractive_index": 4.665, "tauc_gap_ev": 0.643, "bulk_modulus_gpa": 20.627, "shear_modulus_gpa": 9.758, "hse06_gap_between_levels_at_gamma_ev": 0.478, "failures": ["It gave no response to a field. Its gap in r²SCAN is under 0.25 eV, which is too narrow for a finite field."], "structure_from_the_learned_potential": {"cubic_cell_side_angstrom": 14.308, "positions_angstrom": {"Sb": [[6.721, 0.08, 7.359], [4.554, 3.345, 6.684], [14.256, 3.75, 1.833], [3.123, 9.863, 1.002], [3.779, 11.866, 2.978], [11.582, 6.396, 0.791], [9.683, 0.521, 0.434], [2.877, 2.064, 1.153], [1.953, 6.864, 5.916], [11.968, 12.497, 0.762], [1.298, 11.179, 4.422], [6.513, 1.988, 13.298], [8.269, 13.502, 3.6], [12.146, 9.869, 12.577], [14.01, 3.795, 12.22], [12.314, 13.699, 4.237], [8.469, 9.977, 1.646], [2.194, 0.579, 13.051], [11.937, 8.32, 5.495], [11.026, 1.424, 12.268], [13.223, 9.887, 0.998], [8.684, 5.995, 7.623], [2.686, 11.571, 11.525], [10.245, 2.513, 8.458], [5.386, 0.806, 1.288], [6.865, 2.38, 3.147], [5.044, 4.999, 10.537], [11.0, 5.2, 9.23], [6.438, 12.067, 0.932], [5.646, 4.997, 2.68], [6.452, 11.781, 10.113], [1.08, 4.255, 8.975], [14.257, 11.93, 8.061], [3.667, 0.804, 9.647], [5.734, 10.113, 4.21], [9.471, 8.704, 10.027], [0.879, 3.035, 4.464], [12.874, 8.013, 8.27], [13.302, 12.887, 12.52], [10.451, 11.645, 7.046], [0.239, 13.13, 2.503], [13.602, 0.977, 6.37], [2.277, 0.677, 3.575], [11.672, 10.488, 9.409], [3.085, 4.82, 13.574], [8.259, 7.413, 4.078], [2.162, 7.858, 10.103], [6.647, 8.085, 0.269], [1.477, 6.191, 1.867], [5.629, 8.27, 7.897], [9.73, 11.14, 13.608], [7.818, 13.333, 13.038], [9.392, 4.894, 11.629], [10.133, 2.726, 4.296]], "Se": [[9.647, 9.229, 6.275], [10.249, 11.903, 3.303], [13.506, 2.526, 9.999], [2.679, 3.11, 11.619], [5.807, 2.252, 8.999], [4.375, 9.404, 9.857], [11.101, 7.623, 11.904], [12.442, 13.89, 8.225], [8.245, 3.485, 7.048], [7.101, 12.177, 5.524], [11.925, 3.07, 6.224], [4.609, 13.037, 8.207], [5.108, 10.39, 13.645], [4.677, 14.135, 12.046], [5.65, 4.579, 13.875], [11.343, 8.676, 2.292], [4.095, 9.577, 6.12], [7.4, 10.237, 8.211], [3.85, 6.921, 12.123], [0.94, 8.979, 7.59], [10.226, 6.047, 5.212], [14.285, 6.035, 10.731], [13.66, 0.982, 13.587], [11.535, 4.111, 13.188], [11.834, 1.488, 2.717], [1.57, 13.063, 6.234], [6.319, 5.986, 5.116], [3.012, 4.572, 4.391], [14.28, 5.36, 6.794], [14.059, 6.887, 14.293], [8.528, 2.892, 0.563], [8.289, 13.491, 9.32], [9.449, 0.515, 5.547], [12.19, 4.995, 2.864], [7.989, 9.881, 11.786], [5.101, 1.349, 4.974], [0.624, 7.739, 3.812], [7.179, 6.335, 10.13], [3.722, 5.789, 8.394], [11.002, 13.233, 11.263], [8.769, 2.405, 10.934], [0.941, 9.597, 11.663], [1.243, 13.313, 10.178], [2.393, 2.083, 7.291], [8.018, 6.01, 1.803], [1.82, 12.282, 13.93], [12.708, 11.09, 5.792], [4.81, 8.036, 2.163]]}}, "structure_relaxed_by_dft": {"cubic_cell_side_angstrom": 14.484, "positions_angstrom": {"Sb": [[6.886, 0.035, 7.444], [4.642, 3.388, 6.737], [14.373, 3.746, 1.88], [3.016, 10.165, 0.849], [3.811, 12.007, 2.981], [11.691, 6.352, 0.761], [9.784, 0.515, 0.465], [3.079, 2.12, 1.28], [1.943, 6.836, 5.95], [12.119, 12.633, 0.737], [1.339, 11.299, 4.509], [6.649, 2.063, 13.613], [8.33, 13.743, 3.829], [12.256, 9.94, 12.762], [14.173, 3.806, 12.331], [12.432, 13.709, 4.299], [8.444, 10.389, 1.617], [2.454, 0.697, 13.258], [12.025, 8.499, 5.513], [11.174, 1.303, 12.438], [13.251, 9.95, 1.049], [8.809, 6.052, 7.753], [2.792, 11.777, 11.593], [10.166, 2.501, 8.71], [5.624, 0.897, 1.536], [7.109, 2.598, 3.279], [5.124, 5.045, 10.513], [11.132, 5.157, 9.325], [6.306, 12.287, 0.729], [5.772, 5.134, 2.748], [6.655, 11.9, 10.298], [1.075, 4.419, 9.117], [0.026, 12.005, 8.268], [3.719, 0.934, 9.653], [5.694, 10.111, 4.147], [9.543, 8.835, 10.112], [0.819, 3.013, 4.51], [13.013, 7.979, 8.241], [13.479, 12.94, 12.651], [10.617, 11.771, 7.262], [0.26, 13.265, 2.615], [13.718, 0.794, 6.423], [2.269, 0.672, 3.616], [11.918, 10.443, 9.484], [3.166, 4.989, 13.677], [8.362, 7.555, 4.205], [2.234, 8.006, 10.158], [6.678, 8.27, 0.371], [1.41, 6.215, 1.9], [5.697, 8.343, 7.964], [9.884, 11.39, 13.761], [7.946, 13.492, 13.131], [9.532, 4.977, 11.759], [10.394, 2.703, 4.462]], "Se": [[9.746, 9.395, 6.396], [10.301, 12.078, 3.439], [13.744, 2.674, 10.009], [2.728, 3.178, 11.822], [5.865, 2.402, 9.046], [4.34, 9.634, 9.761], [10.984, 7.772, 12.206], [12.689, 13.996, 8.424], [8.36, 3.568, 7.103], [7.068, 12.412, 5.661], [12.143, 2.927, 6.445], [4.735, 13.29, 8.362], [5.08, 10.422, 13.697], [4.762, 14.434, 12.339], [5.724, 4.592, 14.044], [11.224, 8.697, 2.074], [4.138, 9.561, 6.09], [7.507, 10.353, 8.353], [3.962, 7.011, 12.201], [0.89, 8.988, 7.651], [10.366, 6.202, 5.245], [0.046, 6.125, 10.916], [13.635, 1.004, 13.532], [11.671, 3.998, 13.273], [11.978, 1.389, 2.819], [1.714, 13.009, 6.458], [6.44, 6.078, 5.195], [2.958, 4.548, 4.484], [14.43, 5.38, 6.87], [14.172, 6.975, 0.047], [8.756, 2.959, 0.548], [8.48, 13.604, 9.415], [9.644, 0.508, 5.702], [12.34, 5.017, 2.902], [8.066, 10.03, 11.88], [5.339, 1.482, 4.997], [0.528, 7.703, 3.877], [7.273, 6.443, 10.165], [3.828, 5.971, 8.421], [11.156, 13.248, 11.451], [8.699, 2.621, 11.064], [1.049, 9.816, 11.701], [1.365, 13.523, 10.249], [2.525, 2.005, 7.399], [8.08, 6.215, 1.868], [1.889, 12.442, 14.035], [12.885, 11.263, 5.941], [4.806, 8.247, 2.222]]}}, "run_times": ["melt and quench on a learned NEP in LAMMPS, and an anneal on PET-MAD-S 1.6, 6 runs (98 to 102 atoms): 829 to 1,030 s each on 4 vCPUs (AMD EPYC).", "r²SCAN+rVV10 relaxation in VASP, 6 runs (98 to 102 atoms): 392 to 1,081 s each on 16 vCPUs (AMD EPYC, Intel Xeon).", "r²SCAN response to a field in VASP, with no result, 3 runs: 67 to 14,324 s each on 16 vCPUs (AMD EPYC, Intel Xeon).", "r²SCAN+rVV10 elastic constants in VASP, 6 runs (98 to 102 atoms): 808 to 1,235 s each on 16 vCPUs (AMD EPYC, Intel Xeon).", "HSE06 levels in VASP, 4 runs (98 to 102 atoms): 156 to 224 s each on 16 vCPUs (AMD EPYC, Intel Xeon).", "r²SCAN optical spectrum in VASP, 4 runs (98 to 102 atoms): 381 to 644 s each on 16 vCPUs (AMD EPYC, Intel Xeon).", "r²SCAN response to a field in VASP (98 atoms): 3,258 s on 16 vCPUs (AMD EPYC).", "r²SCAN+rVV10 force constants in VASP (98 atoms): 412 s on 16 vCPUs (AMD EPYC)."]}